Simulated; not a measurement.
{"formula": "CsRu2O8", "space_group": "R-3m", "property": "Bader charges", "method": {"name": "r²SCAN, with Bader's analysis of the density", "program": "our DFT code", "known_error": "In our tests on over 100 crystals, our DFT code's and VASP's mean charges of an element differed by 0.01 e in the median, and by about 0.3 e at most, in perchlorates, where our DFT code's match a calculation with all the electrons."}, "notes": ["A Bader charge is not an oxidation state: in a salt it's usually smaller, and in an alloy it also counts how the atoms share the space.", "Our own script averages the atoms' charges, and gives any maximum of the density on a bond between two like atoms of a non-metal or metalloid to those atoms.", "Electrons between the atoms, as in an electride, count as an atom's unless the density has a maximum there.", "The remaining notes are on the crystal's structure and ground state.", "Without a U, r²SCAN can turn an insulating oxide or halide with moments into a metal.", "r²SCAN can give a metal moments that are too large, or that the real one lacks, and can choose the wrong order."], "structure": {"cell": {"a": 5.832, "c": 20.975}, "sites": [["Cs", "3a", 0, 0, 0], ["Ru", "6c", 0, 0, 0.2302], ["O", "6c", 0, 0, 0.1488], ["O", "18h", 0.158, 0.842, 0.2585]], "relaxed_in": "r²SCAN", "starting_structure": "a calculated one from the Alexandria database"}, "values": {"mean_charges_e": {"Cs": 0.94, "Ru": 2.34, "O": -0.7}, "mean_basin_volumes_Å3": {"Cs": 33.0, "Ru": 11.5, "O": 17.9}}, "ground_state": {"method": "r²SCAN", "program": "our DFT code", "energy_above_hull_meV_per_atom": 26, "magnetic_order": "ferromagnetic"}, "notes_on_the_results": {"notes": ["The basins leave out 3% of the cell, where the density is under 0.001 electrons per bohr³.", "The remaining notes are on the crystal's structure and ground state.", "The crystal's relaxation began in space group C2/m with 11 atoms in the primitive cell, and ended within 0.03 Å of the higher symmetry of space group R-3m.", "The ground state's Fermi level lies about 0.2 eV above a gap of about 2.6 eV, with 1 electron between them for every 11 atoms."]}, "run_times": {"this_property": ["Our DFT code, r²SCAN single point with Bader charges (11 atoms, 576 k-points, spin-polarised): 80 s on 16 vCPUs (Intel Xeon)."]}}